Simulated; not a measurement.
{"formula": "LiNbO3", "space_group": "R3c", "property": "relaxed structure and ground state", "method": {"name": "r²SCAN+D3", "program": "dft", "in_general": "The crystal is relaxed with density functional theory in a plane-wave PAW code, using r²SCAN+D3, with spin. That is r²SCAN, a meta-GGA functional, with the D3(BJ) correction for dispersion forces. DFT starts from a learned potential's guess (PET-MAD or PET-OMat) where that lies near the starting structure, and from the starting structure too where the guess goes far. A few collinear magnetic orders are tried wherever a moment survives, and the relaxation keeps the starting symmetry unless such an order lowers it. All this is at 0 K, for perfectly ordered crystals, without zero-point energy, spin–orbit coupling or a Hubbard U. D3 adds an attraction between pairs of atoms, whose strength goes by their elements and their numbers of neighbours. It is used with Becke–Johnson damping and without its three-body term. D4 has one, but its pair terms differ too, since they depend on charges and have other fitted numbers. In the binding between layers, chains or molecules, that difference outweighed the triples in about half of 38 crystals that we compared. For some elements the pairs' strength can change abruptly with the number of neighbours, which put steps of up to 75 meV per atom in the energies of their measured crystals as we scaled the cells. Such steps turned up with Cr, Mn, Fe, Co, Ni, Ge, Mo, Tc, Ru, Pd, In, Sn, W, Re, Tl and Pb, though seldom with some of them."}, "structure": {"cell": {"a": 5.111, "c": 13.831}, "sites": [["Li", "6a", 0, 0, 0], ["Nb", "6a", 0, 0, 0.2176], ["O", "18b", 0.0426, 0.3444, 0.2808]], "relaxed_in": "r²SCAN+D3", "starting_structure": "a measured one from the Crystallography Open Database", "before_relaxation": {"space_group": "R3c", "cell": {"a": 5.151, "c": 13.865}, "sites": [["Li", "6a", 0, 0, 0], ["Nb", "6a", 0, 0, 0.2171], ["O", "18b", 0.0478, 0.3428, 0.2812]]}}, "values": {"volume_Å3_per_atom": 10.43, "density_g_per_cm3": 4.71, "formation_energy_eV_per_atom": -2.819, "band_gap_eV": 4.02, "least_direct_gap_eV": 4.1, "magnetic_order": "none"}, "measured": ["Measured at 300 K: a = 5.151 Å and c = 13.865 Å (Boysen and Altorfer, Acta Crystallographica B, 1994; COD 2101175). The relaxed volume is 1.8% smaller. In the measured cell, the relaxed fractional coordinates put every atom within 0.04 Å of its measured place."], "notes_on_the_results": {"notes": ["Relaxed LiNbO₃: space group R3c, 10 atoms in the primitive cell, 10.43 Å³ per atom, 4.71 g/cm³", "Neighbours: Li has 6 O (3 at 2.03 and 3 at 2.23 Å) [LiO₆ octahedron, angles 75 to 108°]. Nb has 6 O (3 at 1.88 and 3 at 2.13 Å) [NbO₆ octahedron, uneven bonds, angles 80 to 100°]. O has 2 Nb at 1.88 and 2.13 Å and 2 Li at 2.03 and 2.23 Å. The shortest Li–Nb distance is 3.01 Å, Li–Li 3.74 Å and Nb–Nb 3.74 Å.", "Formation energy: −2.819 eV per atom, from bcc Li (space group Im-3m), bcc Nb (space group Im-3m) and O₂ molecules.", "Magnetism: no moments survive from a start with parallel spins.", "Band gap (r²SCAN+D3): 4.02 eV, indirect, from a point near k = (0, 0, 0.5) to a point near k = (0.24, 0.38, 1). The least direct gap is 4.10 eV, at Γ. Here k is in the reciprocal axes of the conventional cell."]}, "run_times": {"this_calculation": ["r²SCAN+D3 single point, 2 runs (10 atoms): 5 s (432 k-points) and 11 s (108 k-points, spin-polarised) on 4 vCPUs (AMD EPYC).", "r²SCAN+D3 relaxation (10 atoms, 108 k-points, 7 steps): 18 s on 4 vCPUs (AMD EPYC).", "r²SCAN+D3 single point with band energies, 3 runs (10 atoms, 108 k-points): from 3 s (bands at 10 k-points) to 14 s (bands at 30 k-points) on 4 vCPUs (AMD EPYC), summing to 25 s.", "s-dftd3, D3 dispersion energies at several volumes (10 atoms): 1 s on 4 vCPUs (AMD EPYC).", "Together these used 4.0 vCPU-minutes."]}}